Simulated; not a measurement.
{"film": "amorphous Ga–Zn oxide (Ga:Zn = 1:2)", "defect": "an oxygen vacancy", "method": "Plane-wave PAW DFT in VASP 6.6.1, with the potentials In_d, Ga_d_GW, Zn, O and H, at 450 eV, in a periodic amorphous cell of about 72 metal atoms, made self-consistent at the one k-point (¼, ¼, ¼). Each run begins with a rough one in PBEsol, which in a charged cell gives a BRMIX warning, as it starts from neutral atoms. Every run is a single point at a structure that r²SCAN relaxed in our DFT code, in a cell that a learned potential had quenched. A defect's structure is a minimum from a search about one site. It needn't be the lowest there, nor its charge the stable one. The cell has one defect for about 100 O, and a uniform background cancels any charge. Its O are matched to the perfect film's by the least movement, which also names any vacant site, and a distance from the defect is from the nearest of that site and its H. r²SCAN and LAK are meta-GGAs, and HSE06 is a screened hybrid. A quadrupole coupling, as NMR sees it, is C_Q = eQV_zz/h, where V_zz is the largest principal value in size of the electric field gradient at the nucleus, with the atoms at rest and no spin. η is that tensor's asymmetry, from 0 to 1, and near 1 the sign of C_Q means little. Q is 2.85783 for ²H, −25.58 for ¹⁷O, 772 for ¹¹⁵In, 107 for ⁷¹Ga and 122 for ⁶⁷Zn, in mb (Pyykkö, Mol. Phys. 116, 1328, 2018), the last good to 8%. The cores are frozen, so their polarisation is left out. The atoms described are any H, any hydroxyl's O, the nearest metal to any H on metal and, where electrons are trapped, the nearby metal or pair of metals whose spheres gain most s electrons in r²SCAN. Beside an H, those must also match the metals that hold the electrons in our DFT code. If that leaves no O or no metal, the most changed one is added, which is that within 4 Å whose 1s level the defect moves most, up or down. In, Ga and Zn count as bonded to O within 2.65, 2.35 and 2.5 Å, and to H within 2.45, 2.2 and 2.25, and H to O within 1.3.", "film's_making": "The film is modelled by 7 cubic, periodic and stoichiometric cells of 156 atoms, with no surface and no hydrogen of their own. A learned potential cooled each from a melt, at 30 K/ps from 1,900 to 700 K, at no pressure. Most compositions were cooled more slowly, but those like this one then tend to crystallise. 1 more of this film's cells was dropped for beginning to crystallise. r²SCAN relaxed the cells to zero pressure, though a cube keeps a shear stress of about 1 GPa, and aged them: it put a vacancy (neutral, and +2) or a proton at each O, or a hydride beside each metal atom, relaxed, undid that and relaxed again, and kept any form that was over 0.04 eV lower with no O–O or metal–metal bond. A wider search can still find lower ones. A sputtered or ALD film isn't made so, and its structure may differ.", "known_errors": "Against PySCF's r²SCAN with all electrons in 11 small molecules, the gradients at In, Ga and Zn were on average 10 to 12% too small with the usual potentials, and 2 to 4% with semicore ones, which free the next s and p shells. With either they were about 4% too small at O, and 3% too large at H. In four cells of amorphous InGaZnO₄, semicore potentials raised In's by 10%, Ga's by 9% and Zn's by 4%. No value here is corrected for that. In five defects' cells with the usual potentials, a cutoff of 600 eV or four k-points moved an element's in r²SCAN by under 1% on average. No larger cell was tried, and no second code has repeated a film.", "lab_check": "Against seven measured couplings of Zn, Ga and O in crystalline oxides and hydroxides, r²SCAN's median miss was 20%, which misses our bar of 15%, LAK's 20% and HSE06's 18%. r²SCAN's were 20 to 26% too small at three Ga, 43% at the one Zn, and up to 17% too large at three O. With semicore potentials, which we tried afterwards, its median miss was 18%. We found none at In or H, or in a film.", "series": "Quadrupole couplings: oxygen vacancies in amorphous Ga–Zn oxide (Ga:Zn = 1:2)", "cell": {"name": "cell 3, site 124", "atoms_with_no_defect": "Ga24 Zn48 O84", "side_Å": 12.61, "film's_density_g/cm³": 5.14}, "charge": "+2", "metals_about_the_vacant_site_in_the_perfect_film": "GaZn3", "atoms_within_4_Å_of_the_defect_or_described_below,_by_their_numbers_in_this_cell,_xyz_in_Å": "the vacant site: 0.00 0.00 0.00; O 124: 0.58 1.61 0.85; Zn 43: 2.11 0.97 -0.19; Zn 24: 0.28 0.53 2.36; O 111: 1.78 -0.20 -1.95; Zn 34: -2.32 -0.13 1.37; O 149: -1.13 -0.85 2.56; Ga 17: 0.70 -1.67 -2.33; O 74: 0.38 -2.81 -0.91; O 97: -0.14 1.90 -2.66; O 90: -2.73 1.35 -1.64; O 76: -2.48 1.79 1.63; Ga 11: 0.79 3.41 0.38; Zn 52: -2.41 2.68 -0.18; Ga 14: 1.38 1.16 -3.25; O 137: -0.66 -1.38 -3.41; O 122: 2.75 -2.45 0.78; O 110: -3.67 -0.91 0.38; O 93: 2.34 2.97 -0.58; O 128: 3.80 0.28 0.33; O 133: 1.71 0.08 3.55", "nuclei": [{"nucleus": "¹⁷O of atom 76", "is": "the most changed O within 4 Å", "neighbours_(and_how_many_O_each_metal_has)": "Zn at 1.94 Å (3 O), Ga at 1.95 Å (4 O), Zn at 2.02 Å (4 O), Zn at 2.14 Å (5 O)", "from_the_defect_Å": 3.47, "in_the_perfect_film": "Ga at 1.97 Å (5 O), Zn at 1.97 Å (4 O), Zn at 1.99 Å (4 O), Zn at 2.08 Å (5 O)", "moved_from_there_Å": 0.14, "in_the_perfect_film_in_r²SCAN": {"C_Q_MHz": 2.48, "η": 0.83}, "C_Q_MHz": {"r²SCAN": 3.32, "LAK": 3.19, "HSE06": 3.4}, "η": {"r²SCAN": 0.24, "LAK": 0.24, "HSE06": 0.24}}, {"nucleus": "⁶⁷Zn of atom 34", "is": "the most changed metal within 4 Å", "neighbours": "O at 1.83, 1.85 and 1.94 Å; nearest metal Zn at 2.86 Å", "from_the_defect_Å": 2.7, "in_the_perfect_film": "O at 1.91, 1.93, 1.97 and 2.20 Å; nearest metal Zn at 2.62 Å", "moved_from_there_Å": 0.51, "in_the_perfect_film_in_r²SCAN": {"C_Q_MHz": 21.2, "η": 0.75}, "C_Q_MHz": {"r²SCAN": 58.2, "LAK": 59.0, "HSE06": 58.7}, "η": {"r²SCAN": 0.37, "LAK": 0.36, "HSE06": 0.41}}], "other_atoms_within_4_Å": {"columns": "the atom (and its neighbours), its distance from the defect in Å, C_Q in MHz in the perfect film in r²SCAN, the same here in r²SCAN, LAK and HSE06, and η here in r²SCAN", "rows": ["O 124 (GaZn2, was Ga2Zn2) 1.92 3.74 4.89 4.54 5.08 0.69", "Zn 43 (4 O) 2.33 27.8 -25.1 -25.3 -26.2 0.20", "Zn 24 (4 O) 2.44 24.1 31.8 32.6 32.3 0.38", "O 111 (Ga2Zn2) 2.65 -1.49 -2.41 -2.24 -2.52 0.58", "O 149 (Zn4) 2.93 -1.69 1.02 1.03 1.02 0.88", "Ga 17 (4 O) 2.95 -19.4 39.1 39.2 40.7 0.42", "O 74 (Ga3) 2.98 6.15 5.11 4.72 5.32 0.35", "O 97 (Ga2Zn) 3.28 4.32 4.69 4.27 4.86 0.83", "O 90 (Ga2Zn) 3.45 5.77 5.64 5.16 5.86 0.39", "Ga 11 (4 O) 3.52 -3.9 18.2 18.2 18.9 0.26", "Zn 52 (4 O) 3.61 -4.5 3.2 3.2 3.3 0.19", "Ga 14 (4 O) 3.72 18.4 -19.9 -20.0 -21.0 0.82", "O 137 (GaZn2) 3.74 -4.83 -5.43 -5.08 -5.63 0.65", "O 122 (Ga2Zn) 3.77 4.78 5.24 4.87 5.40 0.82", "O 110 (GaZn3) 3.80 -1.99 2.06 2.03 2.03 0.24", "O 93 (GaZn3) 3.82 2.85 -2.08 -1.99 -2.19 0.10", "O 128 (GaZn2) 3.82 5.43 5.47 5.14 5.63 0.53", "O 133 (Zn4) 3.94 1.40 -1.41 -1.29 -1.47 0.40"]}, "run_times": ["r²SCAN ground state, with core levels and field gradients, in VASP, 2 runs (155 to 156 atoms): 326 to 485 s each on 16 vCPUs (AMD EPYC, Intel Xeon).", "LAK ground state, with core levels and field gradients, in VASP (155 atoms): 545 s on 16 vCPUs (AMD EPYC).", "HSE06 ground state, with core levels and field gradients, in VASP (155 atoms): 2,922 s on 16 vCPUs (AMD EPYC)."]}